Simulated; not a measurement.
{"formula": "HfNbRu2", "space_group": "P4/mmm", "property": "electric field gradients and quadrupole couplings", "method": {"name": "r²SCAN", "program": "dft", "known_error": "In our tests on 74 crystals, none a known magnet or with a U, 83 quadrupole couplings lay typically 10% from the measured ones, but small ones can be far off, and in four salts with nearly degenerate d orbitals Fe's Mössbauer splittings were mostly 1.6 to 3 times too large."}, "notes": ["The gradients are for atoms at rest. Vzz is the tensor's principal value of largest size. A coupling is the size of eQVzz/h, for the isotope's tabulated quadrupole moment Q (Stone, IAEA, INDC(NDS)-0833, 2021).", "Spin–orbit coupling is left out, which can move the gradients at and beside Hf. In our tests it moved some heavy elements' by next to nothing, and Bi's in Bi₂Se₃ by over half.", "The gradients are those of the magnetic state, whose order, uneven filling of the orbitals or slight distortion can give a site a gradient or an asymmetry that the structure's symmetry forbids. Where it makes a site's atoms differ, the largest is given. An NQR line leaves out the hyperfine field of that order, which would split it."], "caution": "Some of these results are doubtful; see the notes after them.", "values": {"sites": {"Hf": {"Vzz_1e21_V_per_m2": -0.92, "asymmetry": 0.0, "isotope": "177Hf", "quadrupole_coupling_size_MHz": 74.6, "highest_NQR_line_MHz": 16.0}, "Nb": {"Vzz_1e21_V_per_m2": 0.47, "asymmetry": 0.0, "Vzz_axis": "along c", "isotope": "93Nb", "quadrupole_coupling_size_MHz": 3.65, "highest_NQR_line_MHz": 0.608}, "Ru": {"Vzz_1e21_V_per_m2": 1.24, "asymmetry": 0.0, "isotope": "101Ru", "quadrupole_coupling_size_MHz": 13.8, "highest_NQR_line_MHz": 4.13}}}, "structure": {"cell": {"a": 3.177, "c": 6.448}, "sites": [["Hf", "1a", 0, 0, 0], ["Nb", "1b", 0, 0, 0.5], ["Ru", "2h", 0.5, 0.5, 0.2525]], "relaxed_in": "r²SCAN", "starting_structure": "a calculated one from the Alexandria database"}, "ground_state": {"method": "r²SCAN", "program": "dft", "energy_above_hull_meV_per_atom": 54, "magnetic_order": "ferromagnetic", "kind_of_order_is_decided_in_this_method": false}, "notes_on_the_results": {"notes": ["By Löwdin's projections, Nb's d orbitals hold 4.10 electrons, and dxy + dx²−y² − (dxz + dyz)/2 − dz² is +0.04, with z along the axis of Vzz. These counts move charge from anions to cations, so they compare only between sites with like neighbours, and to about 0.03 electron. A positive imbalance makes Vzz more positive, but uneven p orbitals, which aren't counted, often outweigh it.", "At Hf and Ru, a coarser mesh of k-points may change the gradient by up to a quarter, or by 0.04 × 10²¹ V/m² where it is small.", "The remaining notes are on the crystal's structure and ground state.", "The magnetic order is undecided, since the lowest states are too close to rank with confidence. DFT often gives a metal weak moments that the real one lacks, so this one's may not be real."]}, "run_times": {"this_property": ["r²SCAN single point with electric field gradients, 2 runs (4 atoms, spin-polarised): 45 s (5,832 k-points) and 1.8 min (15,000 k-points) on 16 vCPUs (AMD EPYC).", "r²SCAN single point (4 atoms, 3,150 k-points, spin-polarised): 3.1 min on 4 vCPUs (Intel Xeon).", "Together these used 53 vCPU-minutes."]}}